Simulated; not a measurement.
{"formula": "La5NiIn2", "space_group": "Pbam", "property": "optical response and colour of a metal", "method": {"name": "r²SCAN", "program": "dft", "known_error": "In our tests on 21 metals, its reflectance near 633 nm missed the measured one by 4 percentage points in the median, but by 19 to 28 in copper, TiN and AuAl₂, and in an earlier test by 38 in VN."}, "notes": ["The spectrum is that of independent particles, without local fields or spin–orbit coupling. The free electrons' damping isn't calculated, but taken as 0.1 eV. The transitions between bands are smeared by 0.1 eV, and their lifetimes, which would smooth peaks and dips, are left out.", "A reflectance is a flat surface's at normal incidence, and the colour is that of its mirror reflection in daylight. They and ε are means over polarisations. The film is free-standing and has that mean ε, and the sunlight is AM1.5G. The sphere is far smaller than the wavelength, and a value for a range is a mean over photon energy.", "r²SCAN misplaces the f levels of La, so the transitions from or to them are unreliable.", "The lowest plasmon is taken as the first energy at which ε₁ rises through zero with an ε₂ under 2, or under 5 if that zero is sharp. The strongest peak of energy loss can lie far higher. Over 8 eV ε₁ often grazes zero, so the plasmon can be many eV wide, and another zero could have counted. Its energy hasn't been tested against measurement."], "values": {"unscreened_plasma_energy_of_free_electrons_eV": 1.92, "least_unscreened_plasma_energy_over_polarisations_eV": 1.78, "polarisation_of_plasmon_and_onset": "along b", "lowest_plasmon_eV": 11.7, "interband_onset_eV": null, "reflectance_percent": {"450 nm": 53, "550 nm": 57, "633 nm": 54, "650 nm": 55}, "permittivity_at_633_nm": {"ε1": -2.2, "ε2": 18}, "interband_ε2": {"0.5 eV": 81, "0.75 eV": 52, "1 eV": 36, "1.25 eV": 28, "1.5 eV": 23, "2 eV": 18, "3 eV": 9.3, "5 eV": 5.2}, "plasmonic_quality_−ε1/ε2_at_633_nm": 0.12, "colour_CIELAB": {"L*": 79, "a*": -3, "b*": 3, "C*": 4}, "sunlight_absorbed_by_an_opaque_piece_percent": 41, "daylight_through_a_10_nm_film_percent": 26, "width_of_hyperbolic_range_eV": 0.0, "absorption_of_a_small_sphere_in_water_um2_per_um3": {"400 to 700 nm": 20, "700 to 1350 nm": 5.8}, "mean_interband_ε2_from_800_to_2500_nm": 41}, "structure": {"cell": {"a": 7.847, "b": 12.774, "c": 5.036}, "sites": [["La", "2a", 0, 0, 0], ["La", "4g", 0.118, 0.3026, 0], ["La", "4h", 0.1814, 0.5757, 0.5], ["Ni", "2c", 0, 0.5, 0], ["In", "4h", 0.0946, 0.8364, 0.5]], "relaxed_in": "r²SCAN", "starting_structure": "a calculated one from the Alexandria database"}, "ground_state": {"method": "r²SCAN", "program": "dft", "energy_above_hull_meV_per_atom": 38, "magnetic_order": "none"}, "notes_on_the_results": {"notes": ["The free electrons' plasma energy is 1.92 eV (1.8 along a, 2.0 along b and 2.0 along c). The plasmon is given for light polarised along b, where the crystal conducts best. That polarisation's ε₁ first rises through zero at 5.13 eV, but with an ε₂ of 5.7 that is too damped to count as a plasmon. The lowest zero that is sharp, or has little loss, is the plasmon at 11.70 eV.", "For light polarised along b, the ε₂ of the transitions between bands is already over 1 at 0.3 eV, the lowest energy that is looked at, so no onset is given. A clear window, in which it stays under 1 just above the plasmon, is looked for only where the plasmon lies under 5 eV.", "At 633 nm, by axis, ε is −2.9 + 22i along a, −3.9 + 18i along b and 0.38 + 14i along c. Depending on the polarisation, it reflects 58% along a, 57% along b and 48% along c, a contrast of 10 points.", "The absorption of a small sphere of it in water has no strong, clear peak between 0.5 and 5 eV, but rises to 85 μm² per μm³ by 5 eV. The sphere's plasmon needs ε₁ near −3.5 and a small ε₂.", "From 0.51 eV to 0.98 eV, ε₁ is negative for one polarisation and positive for another, and that is the widest of several such stretches. But to count as hyperbolic it has to be larger in size than ε₂ in both, and no such range is 0.05 eV wide. Within that stretch it comes nearest at 0.59 eV, where ε is 5.9 + 65i along a, −10 + 91i along b and −5.2 + 69i along c."]}, "run_times": {"this_property": ["r²SCAN single point with independent-particle optics (16 atoms, 126 k-points, 63-point k-mesh for the optics, 365 bands, k·p interpolation between the k-points): 1.9 min on 16 vCPUs (AMD EPYC)."]}}